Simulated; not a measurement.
{"material": "amorphous As₃₇Ge₂₃Te₄₀", "family": "selector and phase-change alloys", "design": {"base": "Te", "second": "As", "second_percent": 37, "third": "Ge", "third_percent": 23, "fourth": null, "fourth_percent": 0}, "nominal_atomic_percent": {"As": 37.0, "Ge": 23.0, "Te": 40.0}, "method": "One cell of this glass, which learned potentials quenched from the melt and DFT then relaxed. One cell's values scatter about the glass's. The melts were cooled under a load, which was chosen to bring six trial glasses near their measured densities. So fast a quench leaves more disorder than a real glass has, and the composition may really crystallise or unmix. VASP then calculated the cells in r²SCAN+rVV10 at one k-point, without spin. A cell counts as relaxed if no force is over 0.15 eV/Å. A learned potential proposes how the ions follow a strain or a field, and directions in which it slides are pinned. That can leave one cell's modulus a fifth too high. The moduli are Voigt's averages, an upper bound. Neighbours are counted within 0.4 Å of the sum of their covalent radii but not across four-membered rings, and their means are over the atoms. The mean bond length averages each kind of bond's median. The formation energy is from the elements' crystals and molecules, whose runs had their own cutoff and k-meshes, with no correction. The electrons' responses are plain r²SCAN's. The spectrum is of independent electrons on a finer mesh, with the empty bands raised by HSE06's shift. Tauc's line is fitted where α is 100,000 to 400,000 per cm. The index is at 1550 nm, from that spectrum alone. The index leaves out the defects' absorption, below the Tauc gap or under 0.25 eV in r²SCAN. A nearly gapless cell's index can be a fifth from the others'.", "check_against_measurements": {"summary": "Against measurements on chalcogenide films and glasses, this method's mean error, and its root-mean-square error in a change, were: density 3% low and 4% (32 cases, and 1 with no value); Young's modulus 14% low and 20% (32 cases); index 7% high and 11% (18 cases); dielectric constant κ 4% high and 24% (8 cases, and 2 with no value); Tauc gap 22% low and 29% (27 cases). Over amorphous materials of all sorts, they were 1% high and 2% for 50 bond lengths, and 1% high and 13% for 53 coordination numbers. Between like materials the Tauc gap did no better than predicting no change. There were too few cases to judge dielectric constant κ. No formation energy or thermal conductivity was compared.", "properties": {"density": {"bar": "met", "least_change_taken_as_resolved": "10%"}, "Young's modulus": {"bar": "missed, with an error in a change of 20%, against a bar of 13% and 44% for predicting no change", "least_change_taken_as_resolved": "22%"}, "refractive index": {"bar": "missed, with an error in a change of 11%, against a bar of 3.5% and 22% for predicting no change", "least_change_taken_as_resolved": "13%"}, "mean bond length": {"bar": "missed, with an error in a change of 2.7% among films, against a bar of 2% and 22% for predicting no change", "least_change_taken_as_resolved": "4%"}, "mean coordination number": {"bar": "missed, with an error in a change of 13% (15% among films), against a bar of 10% and 69% for predicting no change", "least_change_taken_as_resolved": "17%"}}, "failed": {"Tauc gap, between like materials": "an error in a change of 29%, against a bar of 9% and 24% for predicting no change"}}, "atoms_in_the_cell": {"As": 36, "Ge": 23, "Te": 39}, "density_g_per_cm3": 5.184, "youngs_modulus_gpa": 24.45, "mean_coordination": 2.837, "mean_bond_length_angstrom": 2.57, "formation_energy_ev_per_atom": 0.07, "bulk_modulus_gpa": 18.295, "shear_modulus_gpa": 9.571, "failures": [], "structure_from_the_learned_potential": {"cubic_cell_side_angstrom": 14.41, "positions_angstrom": {"As": [[9.23, 11.646, 7.104], [14.043, 12.491, 4.986], [9.147, 8.383, 0.592], [8.981, 6.939, 2.585], [6.54, 12.817, 13.631], [3.613, 0.165, 8.241], [9.292, 0.069, 12.471], [1.927, 0.246, 6.487], [0.822, 2.909, 9.366], [13.76, 7.309, 14.127], [2.287, 5.26, 2.942], [13.36, 13.75, 10.629], [5.678, 0.661, 4.961], [11.485, 7.517, 2.663], [12.362, 13.598, 12.826], [10.208, 11.755, 0.5], [9.054, 10.309, 2.123], [3.794, 10.369, 1.961], [5.078, 11.805, 11.942], [0.982, 5.421, 13.987], [11.9, 6.33, 8.069], [11.135, 4.388, 6.72], [6.966, 0.795, 12.974], [2.649, 6.77, 0.949], [3.239, 6.653, 9.748], [12.232, 7.879, 6.158], [3.935, 13.984, 11.926], [14.351, 8.73, 7.124], [9.829, 2.941, 8.201], [12.665, 6.171, 4.429], [5.759, 0.802, 10.809], [11.961, 10.042, 0.146], [0.978, 1.851, 13.152], [12.358, 0.616, 7.184], [13.492, 12.812, 7.38], [2.383, 13.531, 10.092]], "Ge": [[0.666, 6.785, 4.031], [14.185, 0.02, 14.237], [0.62, 10.27, 5.315], [8.814, 4.612, 1.697], [10.524, 2.179, 13.283], [10.711, 1.468, 1.27], [6.456, 1.448, 2.728], [0.164, 1.717, 7.322], [6.214, 11.105, 1.646], [11.762, 0.781, 9.564], [4.24, 7.188, 11.956], [3.198, 2.495, 8.862], [10.721, 9.582, 3.795], [3.728, 12.009, 3.764], [6.04, 9.597, 5.947], [13.508, 11.491, 13.338], [0.67, 8.169, 12.245], [5.922, 9.267, 8.851], [8.415, 11.276, 13.241], [0.83, 0.915, 10.832], [2.684, 2.276, 5.058], [7.963, 6.062, 7.634], [11.433, 9.246, 12.276]], "Te": [[11.936, 11.868, 3.565], [8.844, 4.201, 13.513], [2.903, 9.267, 12.92], [6.209, 12.578, 4.368], [0.726, 6.363, 10.376], [0.363, 3.992, 1.68], [4.374, 3.042, 11.138], [1.659, 6.918, 6.417], [11.53, 3.307, 10.17], [7.764, 0.977, 6.492], [4.487, 0.664, 1.123], [11.826, 6.664, 12.442], [13.017, 0.5, 2.106], [13.739, 10.134, 11.061], [3.044, 10.945, 6.038], [2.603, 14.274, 2.954], [10.814, 3.474, 2.865], [0.091, 3.177, 5.204], [6.579, 7.662, 10.927], [5.759, 6.951, 6.595], [6.468, 11.874, 9.759], [4.043, 3.804, 6.85], [1.256, 12.27, 0.131], [8.915, 9.349, 5.786], [11.656, 11.078, 7.992], [8.529, 0.035, 1.819], [4.679, 5.655, 14.069], [9.418, 10.436, 11.016], [7.561, 3.932, 9.054], [9.099, 5.296, 5.45], [9.551, 13.57, 5.325], [6.803, 9.243, 14.085], [9.741, 7.322, 9.135], [9.306, 14.377, 9.868], [3.269, 9.2, 9.12], [0.546, 9.181, 2.959], [5.439, 8.77, 3.237], [13.129, 3.239, 13.161], [6.454, 4.045, 2.689]]}}, "structure_relaxed_by_dft": {"cubic_cell_side_angstrom": 14.411, "positions_angstrom": {"As": [[9.229, 11.779, 7.041], [14.141, 12.515, 4.932], [9.134, 8.405, 0.722], [8.975, 6.984, 2.729], [6.492, 12.643, 13.426], [3.67, 0.222, 8.262], [9.265, 0.083, 12.494], [2.013, 0.263, 6.486], [0.769, 2.873, 9.395], [13.746, 7.312, 14.15], [2.322, 5.176, 3.038], [13.341, 13.688, 10.629], [5.629, 0.778, 4.959], [11.473, 7.508, 2.666], [12.299, 13.595, 12.799], [10.199, 11.748, 0.49], [9.051, 10.372, 2.209], [4.047, 10.55, 1.908], [5.064, 11.649, 11.692], [1.029, 5.442, 14.048], [11.942, 6.262, 8.073], [11.129, 4.303, 6.778], [6.871, 0.669, 13.016], [2.735, 6.724, 1.077], [3.333, 6.681, 9.814], [12.173, 7.791, 6.109], [3.883, 13.821, 11.907], [14.242, 8.732, 7.09], [9.742, 2.911, 8.258], [12.682, 6.089, 4.384], [5.681, 0.73, 10.833], [11.924, 10.008, 0.131], [0.997, 1.799, 13.131], [12.38, 0.648, 7.156], [13.538, 12.86, 7.334], [2.362, 13.5, 9.995]], "Ge": [[0.677, 6.737, 4.052], [14.134, 0.01, 14.228], [0.588, 10.222, 5.266], [8.792, 4.682, 1.706], [10.514, 2.24, 13.171], [10.651, 1.51, 1.171], [6.396, 1.447, 2.693], [0.216, 1.707, 7.303], [6.359, 11.602, 1.532], [11.752, 0.731, 9.557], [4.311, 7.197, 12.032], [3.167, 2.527, 8.97], [10.787, 9.592, 3.846], [3.719, 12.032, 3.829], [5.956, 9.48, 5.715], [13.451, 11.48, 13.316], [0.665, 8.203, 12.271], [6.045, 9.267, 8.775], [8.443, 11.161, 13.233], [0.812, 0.859, 10.816], [2.798, 2.349, 5.102], [7.946, 6.077, 7.628], [11.42, 9.216, 12.25]], "Te": [[12.036, 11.89, 3.516], [8.741, 4.179, 13.521], [2.889, 9.175, 13.107], [6.114, 12.638, 4.718], [0.823, 6.38, 10.428], [0.391, 3.96, 1.698], [4.341, 2.975, 11.302], [1.525, 6.859, 6.509], [11.45, 3.237, 10.258], [7.898, 1.175, 6.256], [4.467, 0.545, 1.096], [11.823, 6.625, 12.461], [12.953, 0.552, 2.079], [13.717, 10.143, 11.014], [2.982, 10.891, 6.069], [2.553, 14.269, 2.985], [10.862, 3.53, 2.736], [0.121, 3.112, 5.134], [6.641, 7.833, 11.075], [5.754, 6.88, 6.444], [6.437, 11.921, 9.508], [3.905, 3.978, 6.993], [1.191, 12.261, 0.13], [8.851, 9.471, 5.758], [11.655, 11.108, 7.85], [8.498, 0.058, 1.815], [4.76, 5.651, 14.131], [9.47, 10.432, 10.98], [7.503, 3.972, 9.11], [9.095, 5.191, 5.495], [9.612, 13.647, 5.215], [6.771, 9.317, 14.293], [9.811, 7.325, 9.099], [9.287, 14.325, 9.892], [3.377, 9.232, 9.197], [0.681, 9.115, 2.907], [5.213, 8.59, 3.199], [13.243, 3.288, 13.08], [6.447, 4.055, 2.744]]}}, "run_times": ["melt and quench on a learned NEP in LAMMPS, and an anneal on PET-MAD-S 1.6, 6 runs (97 to 102 atoms): 701 to 831 s each on 4 vCPUs (Intel Xeon).", "r²SCAN+rVV10 relaxation in VASP, 6 runs (97 to 102 atoms): 535 to 1,782 s each on 16 vCPUs (AMD EPYC).", "r²SCAN response to a field in VASP, with no result: 3,535 s on 16 vCPUs (AMD EPYC).", "r²SCAN+rVV10 elastic constants in VASP, 6 runs (97 to 102 atoms): 608 to 1,398 s each on 16 vCPUs (AMD EPYC, Intel Xeon).", "HSE06 levels in VASP, 4 runs (97 to 102 atoms): 117 to 330 s each on 16 vCPUs (AMD EPYC, Intel Xeon).", "r²SCAN optical spectrum in VASP, 4 runs (97 to 102 atoms): 320 to 571 s each on 16 vCPUs (AMD EPYC, Intel Xeon).", "r²SCAN response to a field in VASP, 3 runs (98 to 102 atoms): 1,262 to 2,801 s each on 16 vCPUs (AMD EPYC).", "r²SCAN+rVV10 force constants in VASP, 3 runs (98 to 102 atoms): 368 to 598 s each on 16 vCPUs (AMD EPYC, Intel Xeon)."]}